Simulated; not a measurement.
{"formula": "CsCdNpTe3", "space_group": "Cmcm", "property": "Mössbauer parameters", "of": {"nucleus": "237Np"}, "method": {"name": "r²SCAN+rVV10", "program": "dft", "known_error": "In our tests its isomer shifts missed 6 measured ones by 6 mm/s on average, of a range of 92."}, "notes": ["The parameters are for atoms at rest. They are calculated with harder PAW data than usual. Velocities are for the γ ray of 59.54 keV. The coupling is eQVzz, for the ground level's tabulated quadrupole moment Q of +3886 mb (Stone, IAEA, INDC(NDS)-0833, 2021).", "The isomer shift is against NpAl₂, from the density at the nucleus by a straight line that is fitted to the measured shifts of 6 sites. So few sites, of which only one is in a metal, make the known error itself unsure. The one of Np(VI) was missed by 16 mm/s when it was left out of the fit. We haven't compared this nucleus's calculated couplings with measured ones.", "Spin–orbit coupling is left out, which can move the gradients at and beside Np and Te. In our tests it moved some heavy elements' by next to nothing, and Bi's in Bi₂Se₃ by over half.", "The gradients are those of the magnetic state, whose order, uneven filling of the orbitals or slight distortion can give a site a gradient or an asymmetry that the structure's symmetry forbids.", "The remaining notes are on the crystal's structure and ground state.", "A partly filled 5f shell has several states in r²SCAN, and a calculation can end in one that is up to 0.1 eV per atom above the lowest, with another gap and another ranking of the magnetic orders.", "The ground state's moments on neptunium are the spins alone, without the orbital moments that spin–orbit coupling brings. The real moments on neptunium, and their order, may be quite different, or they may vanish.", "With moments on an open 5f shell, the gap in r²SCAN+rVV10 was typically one to two thirds of HSE06's in our tests, both without spin–orbit coupling, which may narrow them.", "With spin–orbit coupling a gap in r²SCAN+rVV10 is usually too narrow, so it needn't be nearer the real one than the gap without.", "r²SCAN+rVV10 can choose the wrong magnetic order, or give one to a crystal that really has none."], "caution": "The crystal's structure or ground state is in some doubt; see the notes after the results.", "structure": {"cell": {"a": 4.597, "b": 16.638, "c": 11.987}, "sites": [["Cs", "4c", 0, 0.2526, 0.25], ["Cd", "4c", 0, 0.5403, 0.25], ["Np", "4a", 0, 0, 0], ["Te", "4c", 0, 0.9351, 0.25], ["Te", "8f", 0, 0.3728, 0.5503]], "relaxed_in": "r²SCAN+rVV10", "starting_structure": "a calculated one from the Open Quantum Materials Database"}, "values": {"sites": {"Np": {"isomer_shift_mm_per_s": 25, "quadrupole_coupling_mm_per_s": null}}}, "ground_state": {"method": "r²SCAN+rVV10", "program": "dft", "energy_above_hull_meV_per_atom": 0, "magnetic_order": "ferromagnetic", "kind_of_order_is_decided_in_this_method": false}, "notes_on_the_results": {"notes": ["At Np the calculation gives a quadrupole coupling eQVzz of +21.50 mm/s, from Vzz = +11.0 along c and η = 0.31, with Vzz in 10²¹ V/m².", "No quadrupole coupling is given as a value, since the f shell may be partly filled, and this calculation can't be relied on for which of its orbitals are filled.", "No hyperfine field is given, since at Np it usually comes mostly from the 5f electrons' orbital moment, which needs spin–orbit coupling.", "The remaining notes are on the crystal's structure and ground state.", "The magnetic order is undecided, since the lowest states are too close to rank with confidence.", "The gap depends on the order: in r²SCAN+rVV10 and on the same k-points, another state, with opposed spins and no net moment, has a gap that is 0.08 eV wider."]}, "run_times": {"this_property": ["r²SCAN+rVV10 single point with electric field gradients (12 atoms, 96 k-points, spin-polarised, 800 eV cutoff): 7.3 min on 16 vCPUs (Intel Xeon)."]}}